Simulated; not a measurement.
{"formula": "C6H14CuN8O10", "space_group": "P-1", "property": "magnetic ground state among collinear orders", "method": {"name": "r²SCAN+rVV10", "program": "dft", "known_error": "On insulators without a U in our tests, it told rightly whether a magnet has a net moment or is an antiferromagnet in 124 of 135, missed measured ordered moments by 0.4 μB on average, and gave an order to 9 of 22 that really have none. Its competing phases and elements may have used any of our builds. Put on one zero, their energies agreed within 0.13 meV per atom in nine of ten, but about one magnetic run in fifty ended in another state."}, "notes": ["The moments are spins alone, and a site's is that within a sphere whose radius is about 0.4 of its atom's shortest bond.", "A label such as O4 counts that element's sites, in the structure's order.", "r²SCAN binds monovalent Cu in oxides too weakly against divalent Cu and the metal, by about 0.1 eV for each Cu atom in our test against measurement. So it makes Cu₂O unstable against CuO and Cu, though the real one is stable.", "Without a U, the gap in r²SCAN+rVV10 of a compound with moments on an open d shell can be several times too narrow."], "caution": "Some of these results are doubtful; see the notes after them.", "values": {"magnetic_order": "antiferromagnetic", "kind_of_order_is_decided_in_this_method": true, "net_moment_μB_per_formula_unit": 0.0, "site_moments_μB": {"Cu": [0.67, -0.67], "O4": [0.05, -0.05], "O5": [0.05, -0.05], "O6": [0.05, -0.05], "O9": [0.05, -0.05]}, "list_of_orders": [{"order": "spins opposed in all of the Cu–Cu pairs at 2.53 Å, none at 6.40 Å, all at 7.78 Å and none at 9.63 Å", "energy_meV_per_magnetic_atom": -27}, {"order": "spins opposed in all of the Cu–Cu pairs at 2.53 Å, none at 6.40 Å, all at 7.78 Å and all at 9.63 Å", "energy_meV_per_magnetic_atom": -27}, {"order": "spins opposed in all of the Cu–Cu pairs at 2.53 Å, none at 6.40 Å, none at 7.78 Å and none at 9.63 Å", "energy_meV_per_magnetic_atom": -27}, {"order": "spins opposed in all of the Cu–Cu pairs at 2.53 Å, none at 6.40 Å, none at 7.78 Å and all at 9.63 Å", "energy_meV_per_magnetic_atom": -27}, {"order": "the ground state's order (spins opposed in all of the Cu–Cu pairs at 2.53 Å, all at 6.40 Å, all at 7.78 Å and all at 9.63 Å)", "energy_meV_per_magnetic_atom": -27}, {"order": "parallel spins", "energy_meV_per_magnetic_atom": 0}]}, "structure": {"cell": {"a": 7.232, "b": 10.102, "c": 10.313, "alpha": 102.06, "beta": 95.45, "gamma": 104.87}, "sites": [["Cu", "2i", 0.0532, 0.3981, 0.0296], ["C", "2i", 0.1933, 0.4999, 0.8092], ["C", "2i", 0.3027, 0.6708, 0.1469], ["C", "2i", 0.3148, 0.0103, 0.8118], ["C", "2i", 0.3287, 0.4986, 0.7062], ["C", "2i", 0.4735, 0.3175, 0.3833], ["C", "2i", 0.493, 0.7688, 0.2253], ["O", "2i", 0.0604, 0.7482, 0.5708], ["O", "2i", 0.0849, 0.2096, 0.0817], ["O", "2i", 0.0988, 0.1619, 0.5586], ["O", "2i", 0.098, 0.5886, 0.8202], ["O", "2i", 0.1905, 0.7214, 0.0857], ["O", "2i", 0.1896, 0.4082, 0.876], ["O", "2i", 0.2133, 0.8806, 0.4509], ["O", "2i", 0.2307, 0.0659, 0.1423], ["O", "2i", 0.2738, 0.5421, 0.1497], ["O", "2i", 0.39, 0.2392, 0.0663], ["N", "2i", 0.0596, 0.8232, 0.487], ["N", "2i", 0.1504, 0.0435, 0.7884], ["N", "2i", 0.2375, 0.1718, 0.0962], ["N", "2i", 0.3184, 0.3643, 0.3659], ["N", "2i", 0.3167, 0.9013, 0.8638], ["N", "2i", 0.3575, 0.6185, 0.6481], ["N", "2i", 0.4609, 0.2066, 0.4364], ["N", "2i", 0.4802, 0.087, 0.7833], ["H", "2i", 0.0274, 0.9907, 0.8171], ["H", "2i", 0.1341, 0.1021, 0.7216], ["H", "2i", 0.1879, 0.3114, 0.386], ["H", "2i", 0.1894, 0.8371, 0.8738], ["H", "2i", 0.2466, 0.6617, 0.6346], ["H", "2i", 0.2717, 0.3983, 0.6303], ["H", "2i", 0.3158, 0.4349, 0.3099], ["H", "2i", 0.3301, 0.1521, 0.4524], ["H", "2i", 0.3932, 0.2712, 0.8171], ["H", "2i", 0.3992, 0.9421, 0.1925], ["H", "2i", 0.4403, 0.8769, 0.8902], ["H", "2i", 0.4217, 0.8283, 0.5442], ["H", "2i", 0.4643, 0.4968, 0.7608], ["H", "2i", 0.4984, 0.7581, 0.3288]], "relaxed_in": "r²SCAN+rVV10", "starting_structure": "a measured one from the Crystallography Open Database"}, "ground_state": {"method": "r²SCAN+rVV10", "program": "dft", "energy_above_hull_meV_per_atom": 287}, "notes_on_the_results": {"notes": ["By their coarse meshes of k-points, the list's energies can be several meV off.", "Some of its opposed spins lie within one molecule or ion, so they may only be paired there, with no long-range order.", "Its volume ends 6% smaller than in the measured structure from which it began. The calculation leaves out thermal and zero-point expansion.", "Spins are opposed in all of the Cu–Cu pairs at 2.54 Å. The spins form alternating (1 −2 0) layers, 2.3 Å apart.", "This is the lowest state found from 17 collinear starts. The list's distances and energies, per Cu, are from rougher runs with fewer k-points, on the structure relaxed from parallel spins. With the two compared states relaxed and with the full k-points, this state lies 27 meV per Cu below parallel spins. The order that is lowest in the list has no final run to set against this one, so the pattern of the opposed spins is in doubt. The list leaves out further states, from −27 up."]}}